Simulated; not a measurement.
{"formula": "BaSr3Bi4O12", "space_group": "P1", "property": "band gap under pressure", "method": {"name": "r²SCAN, from cells of slightly less and more volume with the shape and atoms relaxed, at 0 K", "program": "dft", "known_error": "In our tests of r²SCAN on nine mostly stiff crystals without moments, the gap's dE/d ln V was on average 1.0 eV from the measured one and its dE/dP 7 meV per GPa, though a soft crystal's error per GPa can be many times that."}, "notes": ["The slopes leave out spin–orbit coupling, which can change them."], "caution": "Some of these results are doubtful; see the notes after them.", "structure": {"cell": {"a": 6.004, "b": 6.134, "c": 8.571, "alpha": 89.85, "beta": 89.69, "gamma": 89.89}, "sites": [["Ba", "1a", -0.0007, 0.0023, -0.0005], ["Sr", "1a", 0.0189, 0.0865, 0.4987], ["Sr", "1a", 0.4919, 0.5795, 0.4994], ["Sr", "1a", 0.5197, 0.4894, 0.0008], ["Bi", "1a", 0.004, 0.5364, 0.7451], ["Bi", "1a", 0.0041, 0.5384, 0.2549], ["Bi", "1a", 0.5071, 0.0342, 0.7452], ["Bi", "1a", 0.5079, 0.0353, 0.2562], ["O", "1a", 0.1049, 0.5514, 0.9818], ["O", "1a", 0.1949, 0.8154, 0.6885], ["O", "1a", 0.224, 0.841, 0.3061], ["O", "1a", 0.2801, 0.3317, 0.6903], ["O", "1a", 0.3116, 0.3153, 0.31], ["O", "1a", 0.4349, 0.0763, 0.0163], ["O", "1a", 0.6103, 0.9912, 0.4926], ["O", "1a", 0.6903, 0.7443, 0.2023], ["O", "1a", 0.7165, 0.7264, 0.7978], ["O", "1a", 0.7916, 0.235, 0.2175], ["O", "1a", 0.8018, 0.2577, 0.7923], ["O", "1a", 0.9026, 0.5005, 0.5075]], "relaxed_in": "r²SCAN", "starting_structure": "a guess, made by putting other elements into another crystal's structure, and relaxing or resizing it with learned potentials"}, "values": {"gap_slope_with_pressure_meV_per_GPa": 4.0, "gap_slope_with_log_volume_eV": -0.48, "least_direct_gap_slope_with_log_volume_eV": -1.09, "hydrostatic_bulk_modulus_GPa": 118}, "ground_state": {"method": "r²SCAN", "program": "dft", "energy_above_hull_meV_per_atom": 6, "band_gap_eV": 0.64, "band_gap_with_spin_orbit_eV": 0.55, "magnetic_order": "none"}, "notes_on_the_results": {"notes": ["With 2% less and more volume (steps of 0.02 in ln V), and the shape and atoms relaxed, the pressure changes by +2.49 and −2.25 GPa, which is a bulk modulus of 118 GPa. Each 1% of volume changes a by 0.32%, b by 0.31% and c by 0.37%, and the angles too.", "The r²SCAN gap changes by +11 meV when squeezed and by −8 meV when stretched, so dE/d ln V is −0.48 eV and dE/dP is 4.0 meV per GPa.", "The least direct gap changes by +22 meV when squeezed and by −22 meV when stretched, so its dE/d ln V is −1.09 eV and its dE/dP is 9.2 meV per GPa.", "A slope of under 1 eV in the volume is within the method's error, so even its sign is unsure.", "The remaining notes are on the crystal's structure and ground state.", "At its size, the gap in r²SCAN is typically 20 to 40% too narrow, by our tests, and can be under half the real one."]}, "run_times": {"this_property": ["r²SCAN relaxation in a fixed cell, 11 runs (20 atoms, 108 k-points): from 41 s (4 steps) to 90 s (7 steps) on 16 vCPUs (AMD EPYC), summing to 12 min.", "r²SCAN single point with band energies, 3 runs (20 atoms, 72 k-points): from 19 s (bands at 38 k-points) to 22 s (bands at 68 k-points) on 16 vCPUs (AMD EPYC), summing to 61 s.", "Together these used 3.4 vCPU-hours."]}}